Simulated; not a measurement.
{"formula": "Sr2AlRuO6", "space_group": "R-3m", "property": "Bader charges", "method": {"name": "r²SCAN, with Bader's analysis of the density", "program": "our DFT code", "known_error": "In our tests on over 100 crystals, our DFT code's and VASP's mean charges of an element differed by 0.01 e in the median, and by about 0.3 e at most, in perchlorates, where our DFT code's match a calculation with all the electrons."}, "notes": ["Sites are numbered by element in the order of the structure's list, and are given only where an element's atoms differ by 0.05 e or more.", "A Bader charge is not an oxidation state: in a salt it's usually smaller, and in an alloy it also counts how the atoms share the space.", "Our own script averages the atoms' charges, and gives any maximum of the density on a bond between two like atoms of a non-metal or metalloid to those atoms.", "The remaining notes are on the crystal's structure and ground state.", "r²SCAN can choose the wrong magnetic order, or give one to a crystal that really has none."], "caution": "The crystal's structure or ground state is in some doubt; see the notes after the results.", "structure": {"cell": {"a": 5.51, "c": 27.475}, "sites": [["Sr", "6c", 0, 0, 0.1303], ["Sr", "6c", 0, 0, 0.2835], ["Al", "3a", 0, 0, 0], ["Al", "3b", 0, 0, 0.5], ["Ru", "6c", 0, 0, 0.4085], ["O", "18h", 0.1552, 0.8448, 0.4568], ["O", "18h", 0.1627, 0.8373, 0.039]], "relaxed_in": "r²SCAN", "starting_structure": "a calculated one from the Alexandria database"}, "values": {"mean_charges_e": {"Sr": 1.65, "Al": 2.59, "Ru": 2.03, "O": -1.32}, "charges_of_unlike_sites_e": {"O1": -1.36, "O2": -1.29}, "mean_basin_volumes_Å3": {"Sr": 16.0, "Al": 3.1, "Ru": 9.5, "O": 12.6}}, "ground_state": {"method": "r²SCAN", "program": "our DFT code", "energy_above_hull_meV_per_atom": 55, "magnetic_order": "antiferromagnetic"}, "notes_on_the_results": {"notes": ["The remaining notes are on the crystal's structure and ground state.", "The crystal lies 55 meV per atom above another structure of this formula, one from Alexandria in space group Fm-3m.", "Without a U, the gap in r²SCAN of a compound with moments on an open d shell can be several times too narrow.", "The ground state leaves out spin–orbit coupling, which is strong on Ru, and can change or remove the moments, and with them the order and any gap."]}, "run_times": {"this_property": ["Our DFT code, r²SCAN single point with Bader charges (20 atoms, 196 k-points, spin-polarised): 24 s on 16 vCPUs (AMD EPYC)."]}}